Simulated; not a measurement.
{"formula": "Ti2RhPt9", "space_group": "P4/mmm", "property": "electric field gradients and quadrupole couplings", "method": {"name": "r²SCAN", "program": "dft", "known_error": "These runs use the DFT code's usual PAW data, as the ground state did."}, "notes": ["The gradients are for atoms at rest. Vzz is the tensor's principal value of largest size. A coupling is the size of eQVzz/h, for the isotope's tabulated quadrupole moment Q (Stone, IAEA, INDC(NDS)-0833, 2021). A site's number counts its element's sites in the structure's order.", "Spin–orbit coupling is left out, which can move the gradients at and beside Pt. In our tests it moved some heavy elements' by next to nothing, and Bi's in Bi₂Se₃ by over half.", "The remaining notes are on the crystal's structure and ground state.", "The magnetic orders were compared without spin–orbit coupling, which is strong on Rh, and can change which is lowest."], "caution": "Some of these results are doubtful; see the notes after them.", "values": {"sites": {"Ti": {"Vzz_1e21_V_per_m2": -0.57, "asymmetry": 0.15, "isotope": "49Ti", "quadrupole_coupling_size_MHz": 3.38, "highest_NQR_line_MHz": 0.722}, "Rh": {"Vzz_1e21_V_per_m2": -1.7, "asymmetry": 0.36}, "Pt1": {"Vzz_1e21_V_per_m2": 2.3, "asymmetry": 0.09, "Vzz_axis": "along c"}, "Pt2": {"Vzz_1e21_V_per_m2": -6.06, "asymmetry": 0.37, "Vzz_axis": "at right angles to c"}, "Pt3": {"Vzz_1e21_V_per_m2": -6.89, "asymmetry": 0.03, "Vzz_axis": "along c"}, "Pt4": {"Vzz_1e21_V_per_m2": -2.22, "asymmetry": 0.17, "Vzz_axis": "at right angles to c"}}}, "structure": {"cell": {"a": 3.916, "c": 11.755}, "sites": [["Ti", "2g", 0, 0, 0.3282], ["Rh", "1a", 0, 0, 0], ["Pt", "1c", 0.5, 0.5, 0], ["Pt", "2e", 0, 0.5, 0.5], ["Pt", "2h", 0.5, 0.5, 0.3352], ["Pt", "4i", 0, 0.5, 0.1712]], "relaxed_in": "r²SCAN", "starting_structure": "a calculated one from the Alexandria database"}, "ground_state": {"method": "r²SCAN", "program": "dft", "energy_above_hull_meV_per_atom": 31, "magnetic_order": "antiferromagnetic"}, "notes_on_the_results": {"notes": ["At Pt4, a coarser mesh of k-points changes the gradient by 6%.", "By Löwdin's projections in the DFT code, Pt1's d orbitals hold 8.94 electrons, and dxy + dx²−y² − (dxz + dyz)/2 − dz² is 0.00, with z along the axis of Vzz; Pt2's d orbitals hold 8.97 electrons, and dxy + dx²−y² − (dxz + dyz)/2 − dz² is +0.05, with z along the axis of Vzz; Pt3's d orbitals hold 8.94 electrons, and dxy + dx²−y² − (dxz + dyz)/2 − dz² is +0.04, with z along the axis of Vzz. These counts move charge from anions to cations, so they compare only between sites with like neighbours, and to about 0.03 electron. A positive imbalance makes Vzz more positive, but uneven p orbitals, which aren't counted, often outweigh it.", "The gradient at Pt1, Pt2, Pt3 and Pt4 is what is left of large parts that cancel.", "At Ti and Rh, a coarser mesh of k-points may change the gradient by up to a quarter, or by 0.04 × 10²¹ V/m² where it is small.", "We haven't compared a gradient at Pt1, Pt2, Pt3 and Pt4 with measurement, so the known error doesn't cover it.", "The gradients are those of the magnetic state, whose order, uneven filling of the orbitals or slight distortion can give a site a gradient or an asymmetry that the structure's symmetry forbids. Where it makes a site's atoms differ, the largest is given. Vzz runs from −2.22 to −2.02 at Pt4. An NQR line leaves out the hyperfine field of that order, which would split it.", "The remaining notes are on the crystal's structure and ground state.", "Only some starts reach its moments, and DFT often gives such a metal moments that the real one lacks, so this one's may not be real.", "Spin–orbit coupling takes the ground state's largest spin moment from 0.76 to 0.49 μB."]}, "run_times": {"this_property": ["r²SCAN single point with electric field gradients (24 atoms, 528 k-points, spin-polarised): 4.7 min on 16 vCPUs (Intel Xeon).", "r²SCAN single point with electric field gradients on a coarser k-mesh as a check (24 atoms, 270 k-points, spin-polarised): 2.7 min on 16 vCPUs (Intel Xeon).", "r²SCAN single point (24 atoms, 300 k-points, spin-polarised): 3.2 min on 16 vCPUs (Intel Xeon).", "Together these used 2.9 vCPU-hours."]}}